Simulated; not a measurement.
{"material": "C2/m As₂Te₃(100) on R-3c GaF₃(0001)", "family": "junctions of semiconductors and insulators", "design": {"substrate": "GaF3", "film": "As2Te3", "fit": 1}, "method": "One abrupt interface between two stoichiometric slabs in vacuum, at 0 K, with the film strained to the substrate. Indices are on the axes of each space group's standard setting. Each crystal was relaxed beforehand in r²SCAN+rVV10 in VASP. The learned potential PET-MAD ranked its faces and endings, and with D3 chose the arrangement, and but for magnetic metals and some other magnets set the film's thinning and inner displacements and each slab's far face, which DFT holds as they are. r²SCAN+rVV10 in our DFT code (PAW, 480 eV, dipole correction) relaxed up to 6 Å on each side of the interface, and the same atoms of each slab alone, for up to three pairs of endings. The values are those of the pair with the highest work of separation less the cost of its two cuts, which is the potential's less what the bare slabs gain in DFT. Band edges are those of the unstrained bulk crystals in HSE06, plus any spin–orbit shift from r²SCAN in VASP, lined up by the atoms' potentials in each slab's middle, and followed to the interface along any field there.", "check_against_measurements": {"summary": "The valence offsets were compared with published measurements on 103 pairs, whatever face was measured, and the conduction offsets on 40, many of them derived from measured gaps. They were 0.91 and 0.93 eV off (root mean square). Half of the valence offsets were within 0.38 eV, but 19 missed by over 1 eV, and the worst by 3.9 eV. Sorted afterwards, those with a face that is said to be made neutral by a partly filled plane, or with a warning of a field, did no better than predicting no change, and those with a gap of over 6 eV were about 1.2 eV off. The work and the dipole are unchecked. About a fifth of the library was added after this comparison: most of its magnets, ordered alloys and semimetals, every crystal of over 24 atoms, and those with Pr, Nd or a noble gas.", "properties": {"valence offset": {"bar": "missed, with a mean error in a change of 0.92 eV, against a bar of 0.35 and 1.76 for predicting no change", "least_change_taken_as_resolved": "0.95 eV"}, "conduction offset": {"bar": "missed, with a mean error in a change of 0.70 eV, against a bar of 0.35 and 1.42 for predicting no change", "least_change_taken_as_resolved": "0.95 eV"}}}, "known_limit": "Our DFT code often warns that a k-mesh, which is shifted off Γ, lacks the crystal's symmetry. For 107 bulk crystals with that warning, the HSE06 gaps were within 0.1 eV of VASP's. Its effect on the slabs is untested.", "warnings": ["Spin–orbit coupling may close or invert As₂Te₃'s gap, which these edges don't allow for, so they may be out by a few tenths of an eV.", "Nothing tests how far the two crystals would react in time, or whether this interface could be grown. Other faces, endings or oxygen contents can give very different values."], "caution": "Some of these results are doubtful; see the notes after them.", "substrate": {"formula": "GaF3", "space_group": "R-3c", "lattice_lengths_A": [4.829, 4.829, 13.186], "face": "(0001)", "cells_in_the_ending": 2, "outer_planes_before_relaxing": "F, Ga at 1.1 Å, F₅ at 2.2 Å", "on_the_relaxed_bare_face": "each element's outermost atom lies at a depth of 0.0 Å for F and 1.7 Å for Ga", "hse06_gap_eV": 7.76, "r2scan_rvv10_gap_without_spin_orbit_coupling_eV": 6.19, "spin_orbit_coupling_included": true, "bare_ionisation_energy_eV": 13.49, "bare_electron_affinity_eV": 5.73}, "film": {"formula": "As2Te3", "space_group": "C2/m", "lattice_lengths_A": [14.653, 4.022, 10.022], "face": "(100)", "cells_in_the_ending": 1, "outer_planes_before_relaxing": "Te, AsTe at 1.3 Å, AsTe at 2.6 Å", "on_the_relaxed_bare_face": "each element's outermost atom lies at a depth of 0.0 Å for Te and 1.2 Å for As", "note": "The lattice lengths are the unstrained crystal's, and the bare levels the strained film's.", "hse06_gap_eV": 0.67, "r2scan_rvv10_gap_without_spin_orbit_coupling_eV": 0.57, "spin_orbit_coupling_included": true, "bare_ionisation_energy_eV": 4.94, "bare_electron_affinity_eV": 4.27}, "fit": "2 cells of As₂Te₃(100) on 4 of GaF₃(0001), with [010] along [1-100], in 80.8 Å² and 224 atoms; the film is strained by +4.0% and −3.6% in the plane and +0.2% along its normal", "values": {"valence_offset_eV": 6.11, "conduction_offset_eV": -0.99, "work_of_separation_J_per_m2": 0.24, "shortest_distance_across_A": 2.66, "interface_dipole_eV": -2.44, "alignment": "straddling (type I), with the lower conduction edge in As₂Te₃ and the higher valence edge in As₂Te₃"}, "standard_errors": {}, "definitions": {"valence_offset_eV": "The film's valence edge less the substrate's.", "conduction_offset_eV": "The film's conduction edge less the substrate's.", "work_of_separation_J_per_m2": "The energy to part the interface into two relaxed slabs, with the film still strained.", "shortest_distance_across_A": "The shortest distance between an atom of the substrate and one of the film.", "interface_dipole_eV": "How far joining raises the film's levels against the substrate's, from where a common vacuum level puts them."}, "search": ["the learned potential PET-MAD, with D3's dispersion, relaxed 64 placings of 2 pairs of endings, and has a work of separation of 0.33 J/m² for this one", "GaF₃(0001) is made neutral by a partly filled outer plane, and ends, before relaxing and in 2 cells of its face, in F, Ga at 1.1 Å, F₅ at 2.2 Å", "As₂Te₃ ends, before relaxing and in one cell of its face, in Te, AsTe at 1.3 Å, AsTe at 2.6 Å"], "other_endings": ["in the same DFT with GaF₃ ending in F₃, Ga₂ at 1.1 Å, F₆ at 2.2 Å, which ranks 0.15 J/m² behind: valence offset +7.68 eV, conduction offset +0.59 eV, dipole −1.17 eV and work of separation 0.21 J/m², with a bare ionisation energy of 13.80 eV for GaF₃ and Te–F nearest across (its joined cell's furthest atom, of F, moved 2.02 Å; less sure, for charge in r²SCAN's own bands, a rearranged joined cell and a rearranged bare slab)"], "bonding": "shortest distance across 2.66 Å (Te–Ga, the film's atom first); contacts within 1.17 times their covalent radii and 0.7 Å of both atoms' shortest: Te–Ga 1.2 per nm² at 2.66 Å", "structure": {"cell_A": [[-7.244, -4.182, 0.0], [4.829, -8.364, 0.0], [0.0, 0.0, 64.8]], "symbols": "F Ga F F F F F Ga Ga F F F F F F Ga Ga F F F F F F Ga Ga F F F F F F Ga Ga F F F F F F Ga Ga F F F F F F Ga Ga F F F F F F Ga Ga F F F F F F Ga Ga F F F F F Ga F F Ga F F F F F Ga Ga F F F F F F Ga Ga F F F F F F Ga Ga F F F F F F Ga Ga F F F F F F Ga Ga F F F F F F Ga Ga F F F F F F Ga Ga F F F F F F Ga Ga F F F F F Ga F Te As Te As Te Te As Te As Te Te As Te As Te Te As Te As Te Te As Te As Te Te As Te As Te Te As Te As Te Te As Te As Te Te As Te As Te Te As Te As Te Te As Te As Te Te As Te As Te Te As Te As Te Te As Te As Te Te As Te As Te Te As Te As Te", "substrate_atoms": 144, "positions_from_the_learned_potential_A": [[-0.35, -2.43, 6.79], [-0.53, -2.56, 8.5], [-0.69, -1.0, 9.5], [-0.72, -4.22, 9.24], [-2.45, -2.49, 8.95], [-3.87, -5.14, 9.04], [1.26, -2.51, 9.23], [0.03, -5.49, 10.39], [-4.86, -5.65, 10.35], [-1.56, -5.44, 11.38], [-1.76, -2.75, 11.46], [0.8, -4.25, 11.6], [-6.32, -5.43, 11.5], [-4.18, -7.06, 11.35], [-4.0, -4.33, 11.49], [-2.43, -4.17, 12.52], [4.82, -8.36, 12.58], [1.55, -2.89, 13.67], [-0.65, -1.4, 13.65], [-0.91, -4.04, 13.65], [-3.31, -2.92, 13.65], [-3.04, -5.59, 13.63], [-5.72, -4.04, 13.66], [0.0, -2.79, 14.75], [-2.41, -6.97, 14.75], [-1.54, -2.66, 15.85], [0.66, -4.18, 15.85], [0.88, -1.52, 15.85], [-3.95, -6.84, 15.85], [-4.17, -4.18, 15.85], [-1.54, -5.7, 15.85], [0.0, -5.58, 16.95], [-4.83, -5.58, 16.95], [-5.71, -4.31, 18.05], [-5.49, -6.97, 18.05], [-0.88, -1.27, 18.05], [-0.88, -4.31, 18.05], [-3.07, -2.79, 18.05], [-3.29, -5.45, 18.05], [-2.41, -12.55, 19.15], [-2.41, -4.18, 19.15], [0.88, -4.05, 20.25], [0.66, -1.39, 20.25], [-3.95, -7.1, 20.25], [-3.95, -4.05, 20.25], [-1.76, -5.58, 20.25], [-1.54, -2.92, 20.25], [0.0, -2.79, 21.35], [0.0, -11.15, 21.35], [-3.26, -5.71, 22.49], [-5.48, -4.19, 22.43], [-5.68, -6.87, 22.43], [-0.88, -1.58, 22.5], [-0.71, -4.18, 22.45], [-3.32, -2.63, 22.52], [-4.83, -5.59, 23.5], [0.01, -5.55, 23.47], [-6.37, -5.52, 24.55], [-4.14, -6.93, 24.73], [-3.97, -4.31, 24.61], [-1.42, -5.52, 24.76], [-1.88, -2.84, 24.79], [0.83, -4.19, 24.55], [2.29, -4.1, 25.7], [-2.47, -4.34, 25.72], [-3.17, -5.35, 26.97], [-5.76, -4.26, 26.88], [1.45, -2.82, 26.85], [-0.84, -1.31, 26.69], [-1.23, -3.79, 27.16], [-0.08, -2.5, 27.85], [-0.5, -1.5, 29.28], [2.07, -6.61, 6.79], [1.89, -6.74, 8.5], [1.73, -5.18, 9.5], [1.7, -8.41, 9.24], [-0.04, -6.67, 8.95], [-1.46, -9.32, 9.04], [3.67, -6.7, 9.23], [2.44, -9.67, 10.39], [-2.45, -9.83, 10.35], [0.85, -9.62, 11.38], [0.66, -6.94, 11.46], [3.22, -8.44, 11.6], [-3.91, -9.61, 11.5], [-1.76, -11.25, 11.35], [-1.58, -8.51, 11.49], [-0.02, -8.36, 12.52], [2.41, -4.17, 12.58], [3.97, -7.07, 13.67], [1.77, -5.58, 13.65], [1.5, -8.22, 13.65], [-0.89, -7.1, 13.65], [-0.63, -9.77, 13.63], [-3.3, -8.23, 13.66], [2.41, -6.97, 14.75], [0.0, -11.15, 14.75], [0.88, -6.84, 15.85], [3.07, -8.36, 15.85], [3.29, -5.7, 15.85], [-1.54, -11.02, 15.85], [-1.76, -8.36, 15.85], [0.88, -9.89, 15.85], [2.41, -9.76, 16.95], [-2.41, -9.76, 16.95], [-3.29, -8.49, 18.05], [-3.07, -11.15, 18.05], [1.54, -5.45, 18.05], [1.54, -8.49, 18.05], [-0.66, -6.97, 18.05], [-0.88, -9.63, 18.05], [-4.83, -8.36, 19.15], [0.0, -8.36, 19.15], [3.29, -8.24, 20.25], [3.07, -5.58, 20.25], [-1.54, -11.28, 20.25], [-1.54, -8.24, 20.25], [0.66, -9.76, 20.25], [0.88, -7.1, 20.25], [2.41, -6.97, 21.35], [-2.41, -6.97, 21.35], [-0.88, -9.88, 22.45], [-3.08, -8.34, 22.49], [3.92, -6.82, 22.48], [1.55, -5.68, 22.44], [1.77, -8.36, 22.5], [-0.89, -6.84, 22.47], [-2.42, -9.74, 23.54], [2.43, -9.75, 23.59], [-3.99, -9.59, 24.71], [-1.7, -11.11, 24.61], [-1.52, -8.5, 24.67], [0.9, -9.65, 24.8], [0.69, -6.94, 24.58], [3.38, -8.48, 24.61], [-7.08, -4.19, 25.69], [0.05, -8.27, 25.7], [-0.85, -8.14, 27.19], [-3.94, -8.85, 27.19], [-3.06, -11.21, 26.8], [1.17, -5.51, 26.63], [1.69, -8.06, 26.73], [2.55, -6.52, 27.33], [2.5, -6.8, 29.07], [-3.44, -5.07, 58.01], [-0.96, -5.16, 56.81], [-2.05, -11.65, 56.66], [-4.28, -3.61, 55.54], [-1.73, -8.01, 55.21], [-5.19, -6.2, 54.48], [0.96, -8.5, 54.17], [-0.05, -10.92, 53.06], [-2.38, -6.91, 52.91], [0.13, -7.03, 51.72], [-5.57, -5.58, 50.69], [-3.06, -5.7, 49.49], [-0.53, -10.1, 49.32], [-6.39, -4.14, 48.23], [-3.85, -8.52, 47.93], [-3.69, -4.64, 47.16], [-1.16, -9.02, 46.86], [-2.18, -11.43, 45.77], [-4.48, -7.46, 45.59], [-1.97, -7.58, 44.4], [-4.05, -4.04, 43.37], [-1.53, -4.16, 42.18], [-2.63, -10.65, 42.01], [-0.03, -10.97, 40.91], [-2.33, -6.98, 40.61], [-5.78, -5.2, 39.85], [0.37, -7.48, 39.55], [-0.65, -9.89, 38.45], [-2.95, -5.92, 38.28], [-0.44, -6.04, 37.09], [-6.14, -4.59, 36.06], [-3.68, -4.68, 34.86], [-1.14, -9.04, 34.73], [-2.14, -11.4, 33.58], [-4.48, -7.46, 33.25], [-4.33, -3.54, 32.57], [-1.76, -7.99, 32.14], [-2.73, -10.38, 31.12], [-5.04, -6.35, 30.93], [-2.56, -6.62, 29.74], [0.19, -2.97, 58.01], [-4.58, -7.25, 56.81], [1.58, -9.56, 56.66], [-0.66, -1.52, 55.54], [1.89, -5.92, 55.21], [-1.56, -4.11, 54.48], [-2.66, -10.59, 54.17], [3.57, -8.83, 53.06], [1.24, -4.82, 52.91], [-3.49, -9.12, 51.72], [-1.95, -3.49, 50.69], [0.56, -3.61, 49.49], [3.09, -8.01, 49.32], [-2.76, -2.05, 48.23], [-0.23, -6.43, 47.93], [-0.07, -2.55, 47.16], [2.46, -6.93, 46.86], [1.44, -9.34, 45.77], [-0.85, -5.37, 45.59], [1.65, -5.49, 44.4], [-0.42, -1.95, 43.37], [-5.16, -6.25, 42.18], [0.99, -8.56, 42.01], [3.59, -8.88, 40.91], [1.3, -4.89, 40.61], [-2.16, -3.1, 39.85], [-3.25, -9.57, 39.55], [2.97, -7.8, 38.45], [0.67, -3.83, 38.28], [-4.07, -8.13, 37.09], [-2.52, -2.5, 36.06], [-0.06, -2.58, 34.77], [2.45, -6.91, 34.67], [1.4, -9.37, 33.57], [-0.86, -5.35, 33.25], [-0.68, -1.46, 32.49], [1.88, -5.92, 32.27], [0.81, -8.33, 31.1], [-1.55, -4.33, 30.93], [0.9, -4.29, 29.76]], "relaxed_positions_A": [[-0.35, -2.43, 6.79], [-0.53, -2.56, 8.5], [-0.69, -1.0, 9.5], [-0.72, -4.22, 9.24], [-2.45, -2.49, 8.95], [-3.87, -5.14, 9.04], [1.26, -2.51, 9.23], [0.03, -5.49, 10.39], [-4.86, -5.65, 10.35], [-1.56, -5.44, 11.38], [-1.76, -2.75, 11.46], [0.8, -4.25, 11.6], [-6.32, -5.43, 11.5], [-4.18, -7.06, 11.35], [-4.0, -4.33, 11.49], [-2.43, -4.17, 12.52], [4.82, -8.36, 12.58], [1.55, -2.89, 13.67], [-0.65, -1.4, 13.65], [-0.91, -4.04, 13.65], [-3.31, -2.92, 13.65], [-3.04, -5.59, 13.63], [-5.72, -4.04, 13.66], [0.0, -2.79, 14.75], [-2.41, -6.97, 14.75], [-1.54, -2.66, 15.85], [0.66, -4.18, 15.85], [0.88, -1.52, 15.85], [-3.95, -6.84, 15.85], [-4.17, -4.18, 15.85], [-1.54, -5.7, 15.85], [0.0, -5.58, 16.95], [-4.83, -5.58, 16.95], [-5.71, -4.31, 18.05], [-5.49, -6.97, 18.05], [-0.88, -1.27, 18.05], [-0.88, -4.31, 18.05], [-3.07, -2.79, 18.05], [-3.29, -5.45, 18.05], [-2.41, -12.55, 19.15], [-2.41, -4.18, 19.15], [0.88, -4.05, 20.25], [0.66, -1.39, 20.25], [-3.95, -7.1, 20.25], [-3.95, -4.05, 20.25], [-1.76, -5.58, 20.25], [-1.54, -2.92, 20.25], [0.0, -2.79, 21.35], [0.0, -11.15, 21.35], [-3.27, -5.71, 22.46], [-5.47, -4.2, 22.4], [-5.68, -6.86, 22.4], [-0.89, -1.59, 22.49], [-0.71, -4.17, 22.43], [-3.32, -2.6, 22.49], [-4.82, -5.59, 23.51], [0.01, -5.54, 23.48], [-6.36, -5.51, 24.53], [-4.17, -6.95, 24.69], [-3.95, -4.31, 24.57], [-1.42, -5.49, 24.72], [-1.88, -2.84, 24.78], [0.85, -4.18, 24.51], [2.27, -4.08, 25.73], [-2.48, -4.36, 25.74], [-3.2, -5.51, 26.83], [-5.62, -4.11, 26.77], [1.38, -2.84, 26.82], [-0.72, -1.35, 26.7], [-1.37, -3.74, 27.16], [-0.13, -2.56, 27.99], [-0.72, -1.45, 29.26], [2.07, -6.61, 6.79], [1.89, -6.74, 8.5], [1.73, -5.18, 9.5], [1.7, -8.41, 9.24], [-0.04, -6.67, 8.95], [-1.46, -9.32, 9.04], [3.67, -6.7, 9.23], [2.44, -9.67, 10.39], [-2.45, -9.83, 10.35], [0.85, -9.62, 11.38], [0.66, -6.94, 11.46], [3.22, -8.44, 11.6], [-3.91, -9.61, 11.5], [-1.76, -11.25, 11.35], [-1.58, -8.51, 11.49], [-0.02, -8.36, 12.52], [2.41, -4.17, 12.58], [3.97, -7.07, 13.67], [1.77, -5.58, 13.65], [1.5, -8.22, 13.65], [-0.89, -7.1, 13.65], [-0.63, -9.77, 13.63], [-3.3, -8.23, 13.66], [2.41, -6.97, 14.75], [0.0, -11.15, 14.75], [0.88, -6.84, 15.85], [3.07, -8.36, 15.85], [3.29, -5.7, 15.85], [-1.54, -11.02, 15.85], [-1.76, -8.36, 15.85], [0.88, -9.89, 15.85], [2.41, -9.76, 16.95], [-2.41, -9.76, 16.95], [-3.29, -8.49, 18.05], [-3.07, -11.15, 18.05], [1.54, -5.45, 18.05], [1.54, -8.49, 18.05], [-0.66, -6.97, 18.05], [-0.88, -9.63, 18.05], [-4.83, -8.36, 19.15], [0.0, -8.36, 19.15], [3.29, -8.24, 20.25], [3.07, -5.58, 20.25], [-1.54, -11.28, 20.25], [-1.54, -8.24, 20.25], [0.66, -9.76, 20.25], [0.88, -7.1, 20.25], [2.41, -6.97, 21.35], [-2.41, -6.97, 21.35], [-0.91, -9.89, 22.42], [-3.07, -8.34, 22.46], [3.93, -6.8, 22.45], [1.53, -5.68, 22.4], [1.78, -8.37, 22.48], [-0.88, -6.82, 22.43], [-2.43, -9.73, 23.57], [2.43, -9.76, 23.62], [-3.99, -9.56, 24.69], [-1.72, -11.13, 24.57], [-1.49, -8.5, 24.64], [0.9, -9.63, 24.78], [0.69, -6.95, 24.53], [3.39, -8.52, 24.63], [-7.05, -4.2, 25.73], [0.07, -8.25, 25.71], [-0.87, -8.07, 27.15], [-3.92, -8.87, 27.16], [-3.08, -11.22, 26.77], [1.18, -5.53, 26.59], [1.71, -8.07, 26.7], [2.55, -6.52, 27.37], [2.47, -6.84, 29.08], [-3.44, -5.08, 58.02], [-0.96, -5.17, 56.82], [-2.05, -11.66, 56.67], [-4.28, -3.62, 55.55], [-1.73, -8.02, 55.22], [-5.19, -6.22, 54.49], [0.96, -8.52, 54.18], [-0.06, -10.93, 53.08], [-2.38, -6.92, 52.92], [0.13, -7.04, 51.73], [-5.57, -5.59, 50.7], [-3.06, -5.71, 49.51], [-0.54, -10.11, 49.33], [-6.39, -4.16, 48.24], [-3.85, -8.53, 47.94], [-3.69, -4.66, 47.17], [-1.16, -9.03, 46.87], [-2.18, -11.44, 45.78], [-4.48, -7.48, 45.61], [-1.97, -7.59, 44.41], [-4.05, -4.05, 43.38], [-1.54, -4.17, 42.19], [-2.63, -10.66, 42.02], [-0.03, -10.98, 40.92], [-2.33, -6.99, 40.62], [-5.79, -5.21, 39.86], [0.36, -7.49, 39.56], [-0.65, -9.9, 38.46], [-2.95, -5.94, 38.29], [-0.45, -6.06, 37.1], [-6.14, -4.6, 36.07], [-3.66, -4.72, 34.89], [-1.16, -9.04, 34.74], [-2.12, -11.45, 33.64], [-4.5, -7.47, 33.32], [-4.33, -3.57, 32.58], [-1.77, -7.98, 32.19], [-2.72, -10.39, 31.17], [-5.1, -6.29, 31.06], [-2.63, -6.51, 29.83], [0.18, -2.99, 58.02], [-4.58, -7.26, 56.82], [1.57, -9.57, 56.67], [-0.66, -1.53, 55.55], [1.89, -5.93, 55.22], [-1.57, -4.13, 54.49], [-2.66, -10.61, 54.18], [3.57, -8.84, 53.08], [1.24, -4.83, 52.92], [-3.5, -9.13, 51.73], [-1.95, -3.5, 50.7], [0.56, -3.62, 49.51], [3.09, -8.02, 49.33], [-2.77, -2.06, 48.24], [-0.23, -6.44, 47.94], [-0.07, -2.57, 47.17], [2.46, -6.94, 46.87], [1.44, -9.35, 45.78], [-0.86, -5.38, 45.61], [1.65, -5.5, 44.41], [-0.43, -1.96, 43.38], [-5.16, -6.26, 42.19], [0.99, -8.57, 42.02], [3.59, -8.89, 40.92], [1.29, -4.9, 40.62], [-2.16, -3.12, 39.86], [-3.26, -9.58, 39.56], [2.97, -7.81, 38.46], [0.67, -3.85, 38.29], [-4.07, -8.15, 37.1], [-2.52, -2.51, 36.07], [-0.04, -2.63, 34.77], [2.45, -6.93, 34.69], [1.41, -9.4, 33.63], [-0.85, -5.36, 33.32], [-0.71, -1.47, 32.51], [1.9, -5.95, 32.3], [0.8, -8.34, 31.15], [-1.6, -4.27, 31.06], [0.87, -4.26, 29.78]], "largest_force_eV_per_A": 0.148}, "notes_on_the_results": {"warnings": ["GaF₃'s bare levels, and so the dipole, are those of its partly filled plane, and may be far from a real surface's. So may the line-up, where the crystals hardly bond.", "The joined cell has rearranged, moving an atom of F in GaF₃ by 1.7 Å, and another search could end elsewhere.", "Alone, the slab of GaF₃ has rearranged, moving an atom of F by 1.5 Å, much as in the joined cell. Its bare levels are that slab's, and the work is measured against it.", "The calculated cell of GaF₃ differs in shape from its measured one by over 5%, so the fit and the strains may not be the real crystal's."]}, "run_times": ["structure search with the learned potential PET-MAD and D3 (224 atoms): 1,557 s on 16 vCPUs (AMD EPYC).", "r²SCAN+rVV10 potentials and edges of a bulk crystal in our DFT code, 2 runs (8 to 10 atoms): 6 to 7 s each on 16 vCPUs (AMD EPYC).", "HSE06 band edges of a bulk crystal in our DFT code, 2 runs (8 to 10 atoms): 15 to 19 s each on 16 vCPUs (AMD EPYC, Intel Xeon).", "r²SCAN+rVV10 relaxation of a slab in our DFT code, 5 runs (80 to 224 atoms): 84 to 2,102 s each on 16 vCPUs (AMD EPYC).", "r²SCAN+rVV10 single point of a slab in our DFT code, 5 runs (80 to 224 atoms): 90 to 672 s each on 16 vCPUs (AMD EPYC)."]}